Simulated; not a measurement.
{"formula": "Ta2Si", "space_group": "I4/mcm", "property": "optical response and colour of a metal", "method": {"name": "r²SCAN", "program": "dft", "known_error": "In our tests on 21 metals, its reflectance near 633 nm missed the measured one by 4 percentage points in the median, but by 19 to 28 in copper, TiN and AuAl₂, and in an earlier test by 38 in VN."}, "notes": ["The spectrum is that of independent particles, without local fields or spin–orbit coupling. The free electrons' damping isn't calculated, but taken as 0.1 eV. The transitions between bands are smeared by 0.1 eV, and their lifetimes, which would smooth peaks and dips, are left out.", "A reflectance is a flat surface's at normal incidence, and the colour is that of its mirror reflection in daylight. They and ε are means over polarisations. The film is free-standing and has that mean ε, and the sunlight is AM1.5G. The sphere is far smaller than the wavelength, and a value for a range is a mean over photon energy.", "The lowest plasmon is taken as the first energy at which ε₁ rises through zero with an ε₂ under 2, or under 5 if that zero is sharp. The strongest peak of energy loss can lie far higher. Over 8 eV ε₁ often grazes zero, so the plasmon can be many eV wide, and another zero could have counted. Its energy hasn't been tested against measurement."], "values": {"unscreened_plasma_energy_of_free_electrons_eV": 3.65, "least_unscreened_plasma_energy_over_polarisations_eV": 3.34, "polarisation_of_plasmon_and_onset": "along c", "lowest_plasmon_eV": 21.6, "interband_onset_eV": null, "reflectance_percent": {"450 nm": 51, "550 nm": 51, "633 nm": 50, "650 nm": 50}, "permittivity_at_633_nm": {"ε1": 8.0, "ε2": 22}, "interband_ε2": {"0.5 eV": 61, "0.75 eV": 37, "1 eV": 27, "1.25 eV": 25, "1.5 eV": 22, "2 eV": 22, "3 eV": 19, "5 eV": 11}, "colour_CIELAB": {"L*": 77, "a*": -1, "b*": 0, "C*": 1}, "sunlight_absorbed_by_an_opaque_piece_percent": 45, "daylight_through_a_10_nm_film_percent": 20, "width_of_hyperbolic_range_eV": 0.0, "absorption_of_a_small_sphere_in_water_um2_per_um3": {"400 to 700 nm": 11, "700 to 1350 nm": 5.3}, "mean_interband_ε2_from_800_to_2500_nm": 32}, "structure": {"cell": {"a": 6.169, "c": 5.048}, "sites": [["Ta", "8h", 0.1636, 0.6636, 0], ["Si", "4a", 0, 0, 0.25]], "relaxed_in": "r²SCAN", "starting_structure": "a calculated one from the Materials Project"}, "ground_state": {"method": "r²SCAN", "program": "dft", "energy_above_hull_meV_per_atom": 0, "magnetic_order": "none"}, "notes_on_the_results": {"notes": ["The free electrons' plasma energy is 3.65 eV (3.3 across c and 4.2 along c). The plasmon is given for light polarised along c, where the crystal conducts best. That polarisation's ε₁ first rises through zero at 1.58 eV, but with an ε₂ of 16 that is too damped to count as a plasmon. The lowest zero that is sharp, or has little loss, is the plasmon at 21.60 eV.", "Up to 8 eV, the mean ε₂ of the transitions between bands has a local peak of 13 at 7.3 eV. For light polarised along c, the ε₂ of the transitions between bands is already over 1 at 0.3 eV, the lowest energy that is looked at, so no onset is given. A clear window, in which it stays under 1 just above the plasmon, is looked for only where the plasmon lies under 5 eV.", "At 633 nm, by axis, ε is 8.3 + 26i across c and 7.4 + 14i along c. Depending on the polarisation, it reflects 54% across c and 42% along c, a contrast of 12 points.", "The absorption of a small sphere of it in water has no strong, clear peak between 0.5 and 5 eV, but rises to 44 μm² per μm³ by 5 eV. The sphere's plasmon needs ε₁ near −3.5 and a small ε₂.", "From 0.80 eV to 1.57 eV, ε₁ is negative for one polarisation and positive for another, and that is the widest of several such stretches. But to count as hyperbolic it has to be larger in size than ε₂ in both, and no such range is 0.05 eV wide. Within that stretch it comes nearest at 1.12 eV, where ε is 9.1 + 29i across c and −7.2 + 22i along c.", "The remaining notes are on the crystal's structure and ground state.", "Spin–orbit coupling takes the ground state's density of states at the Fermi level from 0.47 to 0.37 per eV per atom."]}, "run_times": {"this_property": ["r²SCAN single point with independent-particle optics (6 atoms, 9×9×9 k-mesh, 50 empty bands): 11 min on 4 vCPUs (Intel Xeon)."]}}